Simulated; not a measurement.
{"formula": "RbK2PuBr6", "space_group": "P2_1/c", "property": "electric field gradients and quadrupole couplings", "method": {"name": "r²SCAN+U (U = 1 eV on Pu)", "program": "dft", "known_error": "In our tests on 74 crystals, none a known magnet or with a U, 83 quadrupole couplings lay typically 10% from the measured ones, but small ones can be far off, and in four salts with nearly degenerate d orbitals Fe's Mössbauer splittings were mostly 1.6 to 3 times too large."}, "notes": ["The gradients are for atoms at rest. Vzz is the tensor's principal value of largest size. A coupling is the size of eQVzz/h, for the isotope's tabulated quadrupole moment Q (Stone, IAEA, INDC(NDS)-0833, 2021). A site's number counts its element's sites in the structure's order.", "Spin–orbit coupling is left out, which can move the gradients at and beside Pu. In our tests it moved some heavy elements' by next to nothing, and Bi's in Bi₂Se₃ by over half.", "The gradients are those of the magnetic state, whose order, uneven filling of the orbitals or slight distortion can give a site a gradient or an asymmetry that the structure's symmetry forbids. Where it makes a site's atoms differ, the largest is given. An NQR line leaves out the hyperfine field of that order, which would split it.", "The remaining notes are on the crystal's structure and ground state.", "With spin–orbit coupling a gap in r²SCAN+U is usually too narrow, so it needn't be nearer the real one than the gap without.", "r²SCAN+U can choose the wrong magnetic order, or give one to a crystal that really has none."], "caution": "The crystal's structure or ground state is in some doubt; see the notes after the results.", "values": {"sites": {"Rb": {"Vzz_1e21_V_per_m2": -1.89, "asymmetry": 0.52, "isotope": "87Rb", "quadrupole_coupling_size_MHz": 6.1, "highest_NQR_line_MHz": 3.18}, "K": {"Vzz_1e21_V_per_m2": 1.09, "asymmetry": 0.64, "isotope": "39K", "quadrupole_coupling_size_MHz": 1.59, "highest_NQR_line_MHz": 0.845}, "Pu": {"Vzz_1e21_V_per_m2": null}, "Br1": {"Vzz_1e21_V_per_m2": 7.35, "asymmetry": 0.63, "Vzz_axis": "towards a neighbouring Pu", "isotope": "79Br", "quadrupole_coupling_size_MHz": 54.8, "highest_NQR_line_MHz": 29.2}, "Br2": {"Vzz_1e21_V_per_m2": 6.95, "asymmetry": 0.35, "Vzz_axis": "towards a neighbouring Pu", "isotope": "79Br", "quadrupole_coupling_size_MHz": 51.9, "highest_NQR_line_MHz": 26.4}, "Br3": {"Vzz_1e21_V_per_m2": 7.35, "asymmetry": 0.5, "Vzz_axis": "towards a neighbouring Pu", "isotope": "79Br", "quadrupole_coupling_size_MHz": 54.9, "highest_NQR_line_MHz": 28.6}}}, "structure": {"cell": {"a": 7.879, "b": 8.643, "c": 14.196, "beta": 127.1}, "sites": [["Rb", "2a", 0, 0, 0], ["K", "4e", 0.2634, 0.08, 0.7329], ["Pu", "2d", 0.5, 0, 0.5], ["Br", "4e", 0.1204, 0.0805, 0.2701], ["Br", "4e", 0.2513, 0.6677, 0.0517], ["Br", "4e", 0.4361, 0.2231, 0.0932]], "relaxed_in": "r²SCAN+U (U = 1 eV on Pu)", "starting_structure": "a calculated one from the Alexandria database"}, "ground_state": {"method": "r²SCAN+U", "program": "dft", "energy_above_hull_meV_per_atom": 25, "magnetic_order": "ferromagnetic", "kind_of_order_is_decided_in_this_method": false}, "notes_on_the_results": {"notes": ["In 10²¹ V/m², Vzz comes out as +10.0 (asymmetry 0.12) at Pu. That isn't given as a value, since the f shell may be partly filled, and this calculation can't be relied on for which of its orbitals are filled.", "By Löwdin's projections, Br1's p orbital along the axis of Vzz holds 1.79 electrons, and the two across it 1.88 each on average; Br2's p orbital along the axis of Vzz holds 1.79 electrons, and the two across it 1.88 each on average; Br3's p orbital along the axis of Vzz holds 1.81 electrons, and the two across it 1.88 each on average. These counts move charge from anions to cations, so they compare only between sites with like neighbours, and to about 0.03 electron. In our tests an imbalance of under 0.2 electron followed the gradient poorly.", "The remaining notes are on the crystal's structure and ground state.", "The ground state's moments on plutonium are the spins alone, without the orbital moments that spin–orbit coupling brings. The real moments on plutonium, and their order, may be quite different, or they may vanish.", "The magnetic order is undecided, since the lowest states are too close to rank with confidence.", "The electrons with a U may settle in several states, and this is the lowest that a search found in this cell."]}, "run_times": {"this_property": ["r²SCAN+U single point with electric field gradients (20 atoms, 64 k-points, spin-polarised): 2.3 min on 16 vCPUs (Intel Xeon).", "r²SCAN+U single point (20 atoms, 64 k-points, spin-polarised): 51 s on 16 vCPUs (AMD EPYC).", "Together these used 51 vCPU-minutes."]}}